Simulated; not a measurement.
{"property": "hyperfine couplings of a paramagnetic defect, as ESR and ENDOR would see them", "host": "θ-Al₂O₃", "formula": "Al2O3", "defect": "Ga on a site of Al next to Si on a site of Al", "symbol": "Ga_Al–Si_Al", "charge": 0, "spin_S": "1/2", "lies_on": "site 1 of Al's 2 kinds (4 O at a mean 1.77 Å in the crystal) and site 1 of Al's 2 kinds (4 O at a mean 1.77 Å in the crystal)", "method": "Every coupling is calculated by DFT, and not measured, in the plane-wave PAW program VASP 6.6.1 (a patched build), with the tensors as in Szász, Hornos, Marsman and Gali (Phys. Rev. B 88, 075202). Each is under its method's name: the screened hybrid HSE06; DD-PBE0, an unscreened hybrid with a share of 1/ε∞ = 0.332 of exact exchange (with ε∞ from r²SCAN in our DFT code); the meta-GGA r²SCAN; or the GGA PBEsol. With less exact exchange a trapped carrier tends to spread further. The cell has 190 sites, on r²SCAN's lattice from our DFT code, with the Γ point alone, a cutoff of 405 eV and the PAW files Al_GW, Ga_d_GW, O and Si_GW. The starting structure and the spin came from an earlier search over sites, shapes and spins, in r²SCAN and HSE06 in our DFT code. HSE06 relaxed it at that spin, aiming at forces under 0.05 eV/Å. Each method was then made self-consistent at that one structure and spin, from HSE06's orbitals. The contact term includes VASP's perturbative term for the core's polarisation at O, which VASP finds with a GGA's potential in every method. It leaves out the frozen core's polarisation at Al, Ga and Si. The calculation is scalar-relativistic, with no spin–orbit coupling, and so has no g shift and no orbital term. It has no vibrations either. Nuclear spins, moments and abundances are from EasySpin's table, after Stone (IAEA INDC(NDS)-0658 and 0650).", "lab_check": "For nuclei other than transition-metal guests' own, the method passed its check against 73 measured couplings of 45 centres: HSE06's median error in a coupling's size was 7%, with 65 within 30%. DD-PBE0's was 7%, r²SCAN's 10% and PBEsol's 19%. HSE06's median error in 16 measured quadrupole couplings' sizes was 8%, and 58 of 71 centres had the point group of their source's model. Signs weren't checked, and many of the measured values were read from abstracts or from others' tables. Another 8 measured centres have no finished calculation.", "known_error": "In tests in HSE06 on a few centres, the largest coupling of the atom with the most spin changed by up to 7% in a cell twice as large (5 centres, in SiC, AlN, Si₃N₄ and HfO₂), by up to 3% with a higher cutoff and finer grids (9 centres), and by under 1% when relaxed further (10). In the first two of those tests, weaker couplings changed by up to 11% and 6%. All of those were at the Γ point. For five more centres in smaller cells of InGaZnO₄, In₂O₃ and ZnO, three of them at a mean-value point, the higher cutoff and finer grids changed none by over 4%. In narrower gaps the spin reaches further, and the errors are larger: for Se⁺ in Si, in PBEsol, 512 sites on a mesh changed the nearest Si's coupling by about 20%, and a weaker one by over a factor of two. Each PAW file was tested on a few small radicals or free ions, against all-electron X2C in PySCF in the same functional, with the coupling's operator by our own code. Each isotope below has VASP's error in a for the worst test with s-like spin, and for the worst with pure p or d spin, whose a comes from polarisation alone, where there was such a test. Those errors are percentages of the all-electron HSE06 value, and a positive one lies on the side away from zero. With p or d spin, much of r²SCAN's and PBEsol's difference from HSE06 in a is this error in the core's treatment, so b and the atoms' spins compare the functionals more fairly. The field gradients weren't tested in that way. Quadrupole couplings of B, Zn, Ga, Ge and In may be somewhat off. Searching 61 defects again, with three times the random moves, found a lower state at 7 of their 183 stable charges (4%).", "definitions": "Couplings are for H = S·A·I, with the state's whole spin S, and include the sign of the isotope's magnetic moment. The isotropic part a is the contact term. The axial part b is half of the dipolar principal value of largest size, so an axial tensor has a + 2b along its axis and a − b across it. At g = 2, 28.0 MHz splits a line by 1 mT. Vzz is the electric field gradient's principal value of largest size, and η is |Vxx − Vyy|/|Vzz|. In the methods other than HSE06, b and Vzz are from the principal values whose axes lie nearest to HSE06's. An atom's spin is the net spin, in electrons, of all the space that is nearer to it than to any other atom, so a vacancy's is shared among its neighbours. The parts by angular momentum are those within its PAW sphere, which misses much of a diffuse orbital and can take in some of a neighbour's. Places are in Å from the defect's middle. They and the axes are in the Cartesian frame of the primitive cell below. A small v is a vacancy.", "notes": ["In the search this charge was never the lowest, at any Fermi level in the gap, so it would be seen only out of equilibrium, as after light or irradiation.", "The quadrupole coupling of Al may be somewhat too small, through its PAW file."], "structure_in_HSE06": {"in_words": "One Ga lies on a 4-fold site of Al, with 4 O at 1.84 to 1.95 Å. One Si lies on a 4-fold site of Al, with 4 O at 1.66 to 1.72 Å. Those two atoms are 2.56 Å apart.", "atoms_as_element_x_y_z_spin": ["Ga -0.04 1.28 -0.01 0.24", "Si 0.04 -1.28 0.01 0.26", "O 1.22 -0.17 0.37 0.13", "O -0.28 -1.46 -1.64 0.06", "O 0.92 -2.73 0.27 0.00", "O -1.16 -1.48 1.23 0.06", "O -0.34 1.49 -1.81 0.06", "O -1.29 1.49 1.40 0.06", "O 1.00 2.84 0.31 0.00"]}, "spin_on_all_atoms_by_element": {"HSE06": {"Al": 0.05, "Ga": 0.24, "O": 0.45, "Si": 0.26}, "DD-PBE0": {"Al": 0.04, "Ga": 0.24, "O": 0.45, "Si": 0.26}, "r²SCAN": {"Al": 0.05, "Ga": 0.24, "O": 0.46, "Si": 0.25}, "PBEsol": {"Al": 0.08, "Ga": 0.22, "O": 0.48, "Si": 0.22}}, "isotopes": {"⁶⁹Ga": {"I": "3/2", "γ/2π_MHz/T": 10.248, "Q_barn": 0.171, "natural_abundance_percent": 60.108, "tests_on_radicals": {"with s-like spin": {"all_electron_a_in_HSE06_MHz": 1783, "VASP's_error_percent": {"HSE06": -1, "r²SCAN": -3, "PBEsol": 0}}, "with pure p spin": {"all_electron_a_in_HSE06_MHz": -310, "VASP's_error_percent": {"HSE06": 22, "r²SCAN": 31, "PBEsol": 5}}, "VASP's_error_in_b_in_HSE06_percent": -2}}, "²⁹Si": {"I": "1/2", "γ/2π_MHz/T": -8.465, "natural_abundance_percent": 4.6832, "tests_on_radicals": {"with s-like spin": {"all_electron_a_in_HSE06_MHz": -416, "VASP's_error_percent": {"HSE06": 1, "r²SCAN": -5, "PBEsol": 2}}, "with pure p spin": {"all_electron_a_in_HSE06_MHz": -145, "VASP's_error_percent": {"HSE06": 3, "r²SCAN": -15, "PBEsol": 8}}, "VASP's_error_in_b_in_HSE06_percent": -1}}, "¹⁷O": {"I": "5/2", "γ/2π_MHz/T": -5.774, "Q_barn": -0.0256, "natural_abundance_percent": 0.038, "tests_on_radicals": {"with s-like spin": {"all_electron_a_in_HSE06_MHz": -275, "VASP's_error_percent": {"HSE06": 3, "r²SCAN": 15, "PBEsol": 6}}, "with pure p spin": {"all_electron_a_in_HSE06_MHz": -58.8, "VASP's_error_percent": {"HSE06": 5, "r²SCAN": 69, "PBEsol": 19}}, "VASP's_error_in_b_in_HSE06_percent": 2}}, "²⁷Al": {"I": "5/2", "γ/2π_MHz/T": 11.103, "Q_barn": 0.1466, "natural_abundance_percent": 100.0, "tests_on_radicals": {"with s-like spin": {"all_electron_a_in_HSE06_MHz": 640, "VASP's_error_percent": {"HSE06": -1, "r²SCAN": -5, "PBEsol": 0}}, "with pure p spin": {"all_electron_a_in_HSE06_MHz": -118, "VASP's_error_percent": {"HSE06": 4, "r²SCAN": 11, "PBEsol": -4}}, "VASP's_error_in_b_in_HSE06_percent": 0}}}, "about_the_shells": "No symmetry was imposed on the runs. The approximate point group has those of the crystal's operations that keep the nearby atoms within 0.07 Å (0.2 Å in a flexible network, if its bonds match), and the main spins and their couplings within 15%, in HSE06 or on a mesh if one was run. Spins and tensors are averaged over it, since the supercell and its k-point often have less symmetry than the defect. Where they split like nuclei by more than that, the group found is too low. A shell is the nuclei of one element that lie about as far from the defect's middle and whose principal values match within about 5% of the largest, by symmetry or by chance. Its values are their mean, and its place, neighbours and axis are those of one of them. Only the defect's own atoms, those with the most spin and the most strongly coupled are given, and none that lies nearly as close to the defect's image in the next cell. The values are for one frozen structure, whose spin can be gathered on fewer atoms than ESR finds. A real centre that hops or tunnels between like distortions shows their average, and one on another of the host's sites may differ.", "approximate_point_group": "C1", "shells": [{"nucleus": "⁶⁹Ga", "count": 1, "role": "the defect's own", "place_Å": "-0.04 1.28 -0.01", "from_the_nearest_atom_with_the_most_spin_Å": 2.56, "neighbours": "4 O at 1.84 to 1.95 Å", "spin_on_each_atom": {"HSE06": 0.243, "DD-PBE0": 0.245, "r²SCAN": 0.24, "PBEsol": 0.221}, "spin_in_its_sphere_in_HSE06": {"s": 0.082, "p": 0.06, "d": 0.023}, "isotropic_a_MHz": {"HSE06": 1664, "DD-PBE0": 1627, "r²SCAN": 1729, "PBEsol": 1735}, "axial_b_MHz": {"HSE06": 50.2, "DD-PBE0": 52.5, "r²SCAN": 49.4, "PBEsol": 40.5}, "principal_values_in_HSE06_MHz": [1765, 1617, 1611], "axis_of_b_in_HSE06": "0.47 0.88 0.07", "quadrupole_coupling_eQVzz/h_MHz": {"HSE06": 27.3, "DD-PBE0": 28.0, "r²SCAN": 26.4, "PBEsol": 24.5}, "η_in_HSE06": 0.13}, {"nucleus": "²⁹Si", "count": 1, "role": "the defect's own and the one with the most spin in HSE06", "place_Å": "0.04 -1.28 0.01", "neighbours": "4 O at 1.66 to 1.72 Å", "spin_on_each_atom": {"HSE06": 0.257, "DD-PBE0": 0.262, "r²SCAN": 0.252, "PBEsol": 0.221}, "spin_in_its_sphere_in_HSE06": {"s": 0.037, "p": 0.056, "d": 0.028}, "isotropic_a_MHz": {"HSE06": -346, "DD-PBE0": -344, "r²SCAN": -351, "PBEsol": -337}, "axial_b_MHz": {"HSE06": -23.7, "DD-PBE0": -24.5, "r²SCAN": -23.7, "PBEsol": -19.4}, "principal_values_in_HSE06_MHz": [-393, -322, -322], "axis_of_b_in_HSE06": "-0.54 0.84 -0.12"}, {"nucleus": "¹⁷O", "count": 1, "place_Å": "1.22 -0.17 0.37", "from_the_nearest_atom_with_the_most_spin_Å": 1.66, "neighbours": "1 Si at 1.66 Å, 1 Al at 1.80 Å and 1 Ga at 1.95 Å", "spin_on_each_atom": {"HSE06": 0.134, "DD-PBE0": 0.136, "r²SCAN": 0.135, "PBEsol": 0.127}, "spin_in_its_sphere_in_HSE06": {"s": 0.022, "p": 0.094}, "isotropic_a_MHz": {"HSE06": -210, "DD-PBE0": -214, "r²SCAN": -211, "PBEsol": -196}, "core's_part_of_a_in_HSE06_MHz": 13.4, "axial_b_MHz": {"HSE06": -20.6, "DD-PBE0": -20.8, "r²SCAN": -20.8, "PBEsol": -18.7}, "principal_values_in_HSE06_MHz": [-252, -190, -190], "axis_of_b_in_HSE06": "0.90 -0.33 0.27", "quadrupole_coupling_eQVzz/h_MHz": {"HSE06": 4.24, "DD-PBE0": 4.22, "r²SCAN": 4.14, "PBEsol": 4.24}, "η_in_HSE06": 0.55}, {"nucleus": "¹⁷O", "count": 1, "place_Å": "-0.34 1.50 -1.81", "from_the_nearest_atom_with_the_most_spin_Å": 3.34, "neighbours": "2 Al at 1.82 to 1.83 Å and 1 Ga at 1.84 Å", "spin_on_each_atom": {"HSE06": 0.061, "DD-PBE0": 0.061, "r²SCAN": 0.062, "PBEsol": 0.063}, "spin_in_its_sphere_in_HSE06": {"s": 0.009, "p": 0.04}, "isotropic_a_MHz": {"HSE06": -86.1, "DD-PBE0": -85.1, "r²SCAN": -89.3, "PBEsol": -91.3}, "core's_part_of_a_in_HSE06_MHz": 5.64, "axial_b_MHz": {"HSE06": -8.66, "DD-PBE0": -8.66, "r²SCAN": -8.97, "PBEsol": -8.58}, "principal_values_in_HSE06_MHz": [-103, -77.6, -77.3], "axis_of_b_in_HSE06": "-0.02 -0.45 0.89", "quadrupole_coupling_eQVzz/h_MHz": {"HSE06": 3.51, "DD-PBE0": 3.5, "r²SCAN": 3.36, "PBEsol": 3.4}, "η_in_HSE06": 0.65}, {"nucleus": "¹⁷O", "count": 1, "place_Å": "-0.28 -1.46 -1.64", "from_the_nearest_atom_with_the_most_spin_Å": 1.68, "neighbours": "1 Si at 1.68 Å and 2 Al at 1.90 to 1.95 Å", "spin_on_each_atom": {"HSE06": 0.061, "DD-PBE0": 0.062, "r²SCAN": 0.06, "PBEsol": 0.056}, "spin_in_its_sphere_in_HSE06": {"s": 0.009, "p": 0.03}, "isotropic_a_MHz": {"HSE06": -88.9, "DD-PBE0": -88.8, "r²SCAN": -90.8, "PBEsol": -88.9}, "core's_part_of_a_in_HSE06_MHz": 3.97, "axial_b_MHz": {"HSE06": -7.1, "DD-PBE0": -7.3, "r²SCAN": -7.16, "PBEsol": -6.24}, "principal_values_in_HSE06_MHz": [-103, -82.0, -81.5], "axis_of_b_in_HSE06": "-0.17 0.64 0.75", "quadrupole_coupling_eQVzz/h_MHz": {"HSE06": 3.91, "DD-PBE0": 3.91, "r²SCAN": 3.79, "PBEsol": 3.75}, "η_in_HSE06": 1.0}, {"nucleus": "¹⁷O", "count": 1, "place_Å": "-1.16 -1.48 1.23", "from_the_nearest_atom_with_the_most_spin_Å": 1.72, "neighbours": "1 Si at 1.72 Å and 3 Al at 1.99 to 2.13 Å", "spin_on_each_atom": {"HSE06": 0.061, "DD-PBE0": 0.062, "r²SCAN": 0.06, "PBEsol": 0.056}, "spin_in_its_sphere_in_HSE06": {"s": 0.009, "p": 0.031}, "isotropic_a_MHz": {"HSE06": -84.2, "DD-PBE0": -84.1, "r²SCAN": -85.8, "PBEsol": -84.3}, "core's_part_of_a_in_HSE06_MHz": 4.21, "axial_b_MHz": {"HSE06": -7.2, "DD-PBE0": -7.41, "r²SCAN": -7.23, "PBEsol": -6.29}, "principal_values_in_HSE06_MHz": [-98.6, -77.2, -76.7], "axis_of_b_in_HSE06": "-0.38 -0.64 0.67", "quadrupole_coupling_eQVzz/h_MHz": {"HSE06": -3.4, "DD-PBE0": -3.41, "r²SCAN": -3.33, "PBEsol": -3.28}, "η_in_HSE06": 0.17}, {"nucleus": "¹⁷O", "count": 1, "place_Å": "-1.29 1.49 1.40", "from_the_nearest_atom_with_the_most_spin_Å": 3.37, "neighbours": "1 Ga at 1.90 Å and 3 Al at 1.91 to 1.94 Å", "spin_on_each_atom": {"HSE06": 0.059, "DD-PBE0": 0.059, "r²SCAN": 0.06, "PBEsol": 0.061}, "spin_in_its_sphere_in_HSE06": {"s": 0.009, "p": 0.038}, "isotropic_a_MHz": {"HSE06": -81.0, "DD-PBE0": -79.8, "r²SCAN": -83.5, "PBEsol": -86.5}, "core's_part_of_a_in_HSE06_MHz": 5.47, "axial_b_MHz": {"HSE06": -8.3, "DD-PBE0": -8.31, "r²SCAN": -8.57, "PBEsol": -8.25}, "principal_values_in_HSE06_MHz": [-97.6, -72.8, -72.6], "axis_of_b_in_HSE06": "-0.53 0.43 0.73", "quadrupole_coupling_eQVzz/h_MHz": {"HSE06": -1.73, "DD-PBE0": -1.7, "r²SCAN": -1.72, "PBEsol": -1.87}, "η_in_HSE06": 0.2}, {"nucleus": "²⁷Al", "count": 1, "place_Å": "2.99 -0.01 0.64", "from_the_nearest_atom_with_the_most_spin_Å": 3.28, "neighbours": "6 O at 1.80 to 2.02 Å", "spin_on_each_atom": {"HSE06": 0.015, "DD-PBE0": 0.015, "r²SCAN": 0.015, "PBEsol": 0.016}, "spin_in_its_sphere_in_HSE06": {"s": 0.008, "p": 0.007, "d": 0.003}, "isotropic_a_MHz": {"HSE06": 71.1, "DD-PBE0": 67.6, "r²SCAN": 72.9, "PBEsol": 81.4}, "axial_b_MHz": {"HSE06": 3.6, "DD-PBE0": 3.63, "r²SCAN": 3.55, "PBEsol": 3.24}, "principal_values_in_HSE06_MHz": [78.3, 67.5, 67.5], "axis_of_b_in_HSE06": "0.98 0.17 0.06", "quadrupole_coupling_eQVzz/h_MHz": {"HSE06": -6.89, "DD-PBE0": -6.99, "r²SCAN": -6.61, "PBEsol": -6.42}, "η_in_HSE06": 0.67}], "agreement_between_methods": {"about": "Each is against HSE06. The overlap is 1 − Σ|s − s′|/Σ(|s| + |s′|) over all atoms, and is 1 where their spins are the same. The counts and the mean are over the shells above that have a principal value of 5 MHz or more in HSE06, and the mean is of the changes' sizes, in the principal value whose axis lies nearest to that of HSE06's largest.", "DD-PBE0": {"overlap_of_the_atoms'_spins": 0.99, "shells_with_the_same_sign_of_a": "8 of 8", "same_strongest_shell": true, "mean_change_in_the_largest_principal_value_percent": 1}, "r²SCAN": {"overlap_of_the_atoms'_spins": 0.99, "shells_with_the_same_sign_of_a": "8 of 8", "same_strongest_shell": true, "mean_change_in_the_largest_principal_value_percent": 2}, "PBEsol": {"overlap_of_the_atoms'_spins": 0.92, "shells_with_the_same_sign_of_a": "8 of 8", "same_strongest_shell": true, "mean_change_in_the_largest_principal_value_percent": 5}}, "host_crystal": {"space_group": "C2/m", "primitive_cell_Å": ["0.0000 2.9100 0.0000", "-1.3533 0.0000 5.4554", "5.9045 -1.4550 -0.0128"], "supercell_matrix": [[4, -1, 0], [1, -1, -2], [3, 2, 1]], "nearest_image_Å": 12.9}, "run_times": ["a rough start in PBEsol or PBEsol+U, an HSE06 relaxation, and the couplings in HSE06 and then in the three other methods, in VASP (190 atoms): 4,520 s on 16 vCPUs (Intel Xeon)."]}